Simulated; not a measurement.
{"formula": "Mg2Zr3Ag2", "space_group": "Cmmm", "property": "orbital make-up of the electronic states", "method": {"name": "r²SCAN, with Löwdin's projections of the states", "program": "our DFT code", "known_error": "In our tests on 61 crystals, our DFT code and VASP agreed within 0.05 eV on a centre and 1 point on a share nine times in ten, but another choice of orbitals often changes a share by 10 to 60% of itself, and typically moves a centre by 0.1 eV, or by 0.3 for an early metal's d and 0.7 for a metal's p."}, "notes": ["Our DFT code projects the states on free atoms' orbitals, made orthogonal by Löwdin's method, and our own script averages over energy, so counts and shares are approximate.", "A shell's centre is the mean energy of the middle 80% of its filled states, over all its element's atoms, and its marks are the means around their 10% and 90% points. Its count includes its share of the bonds, so a formally empty shell has one too.", "Energies are from the Fermi level, and states are counted down to −12 eV, or −17 for Zr 4d. A shell may have gaps between its marks, so its centre is a mean and needn't be a level. Weight in a distant band can pull a mark far out, and the centre too.", "Densities of states are of both spins, and are converged to about 5%, except beside narrow peaks and in dips. Those at the Fermi level are averaged over about 0.1 eV, so beside a steep edge they take in its tail.", "The rest of the states lies in shells that aren't named, such as most elements' outer s, or in no orbital, as between the atoms. Most metals' empty p shells aren't projected on, so their neighbours' counts and shares take in part of that weight."], "values": {"filled_shells": {"Zr 4d": {"electrons_per_atom": 3.1, "centre_eV": -1.42, "lower_mark_eV": -3.4, "upper_mark_eV": -0.3}, "Ag 4d": {"electrons_per_atom": 9.8, "centre_eV": -5.46, "lower_mark_eV": -6.0, "upper_mark_eV": -4.8}}, "states_at_the_fermi_level_per_eV_per_atom": 0.62, "mean_states_per_eV_per_atom_in_ranges_from_the_fermi_level": {"−1.5 to 0 eV": 0.74, "−0.3 to 0 eV": 0.64, "0 to 0.3 eV": 0.65, "0 to 1.5 eV": 0.79}, "shares_at_the_fermi_level_percent": {"Zr 4d": 59, "Ag 4d": 2, "the rest": 39}, "states_at_the_fermi_level_per_eV_per_atom_of_its_element": {"Zr 4d": 0.86, "Ag 4d": 0.033}}, "structure": {"cell": {"a": 3.284, "b": 28.202, "c": 3.238}, "sites": [["Mg", "4i", 0, 0.2027, 0], ["Zr", "2c", 0.5, 0, 0.5], ["Zr", "4i", 0, 0.0759, 0], ["Ag", "4j", 0, 0.3558, 0.5]], "relaxed_in": "r²SCAN", "starting_structure": "a calculated one from the Alexandria database"}, "ground_state": {"method": "r²SCAN", "program": "our DFT code", "energy_above_hull_meV_per_atom": 74, "magnetic_order": "none"}, "notes_on_the_results": {"notes": ["Within 1.5 eV of the Fermi level the density of states, per eV and atom and averaged over about 0.1 eV, is highest (1.06) at +1.20 eV. Within 1.5 eV of the Fermi level it is lowest (0.55) at +0.55 eV."]}, "run_times": {"this_property": ["Our DFT code, r²SCAN single point with density of states (7 atoms, 11×11×11 k-mesh, 20×20×20 k-mesh for the density of states): 83 s on 16 vCPUs (Intel Xeon)."]}}